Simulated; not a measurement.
{"step": "Sc(CH3)Cp2* → ScCp2* + CH3*", "abbreviations": {"Cp": "cyclopentadienyl, C5H5"}, "face": "Al₃Sc(111)", "about": "Part of a network of reactions for the thermal atomic layer deposition of Al3Sc on itself. The slab was cut from the crystal at rev-vdW-DF2's lattice (a = 4.094 Å), and is 7.3 Å thick, with its lowest 50% of atoms held and Al and Sc outermost. In rev-vdW-DF2 it had the lowest surface energy of 9 endings of 5 low-index faces that aren't polar, each in its smallest cell, at chemical potentials midway between those of the film's equilibria with its two neighbouring solids. In rev-vdW-DF2's tests of this slab with Cl, CO and an adatom, a finer k-mesh than the energies' moved an energy of adsorption by up to 0.03 eV (2.3%), a wider cell (where the site was the same) by 0.04 eV (2.8%), and more held layers by 0.11 eV (7.6%), where the percentages are of those energies' mean size.", "method": "Plane-wave PAW DFT in our DFT code. rev-vdW-DF2 made the structures and vibrations, from starts that learned potentials proposed, and r²SCAN+rVV10, optB88-vdW and RPBE are single points on those structures. optB88-vdW is close kin to rev-vdW-DF2, so their agreement shows little, and RPBE has no dispersion, so it binds large fragments too weakly. A star marks what is adsorbed. Each fragment is alone in its cell on a clean face, where a film that grows is crowded and rough. Energies are electronic, with no zero-point energy unless they say so. The slab is Al84Sc28, with its lowest 56 atoms held, in a cell of 2.03 nm² by 27.5 Å, with a dipole correction. Its k-mesh is 2×2 shifted for structures and 2×2 shifted for energies, which are extrapolated from a Gaussian smearing of 0.2 eV. Each energy had a search for lower electronic states. rev-vdW-DF2's also tested for a magnet, and the other methods have spin only where it found one. Wavenumbers are with the slab held still, so by the reduced mass the stretch of a bond to one of its atoms is too low, by up to about half where that atom is much the lighter. Reactants and products are each at their lowest found, and apart, from runs that aren't among those timed here. Atoms count as bonded within 1.22 times the sum of their covalent radii plus 0.1 Å, and hollows of different stacking aren't told apart.", "search": "The learned potential PET-MAD began 18 scans and 40 guesses with the bonds half made, and refined the lowest, which it also tried at 24 other places. Another learned potential climbed from 32 copies of the lowest tops. A second search began from a low pose of Sc(CH3)Cp2* that DFT had relaxed. DFT tried 5 of the lowest paths, and a lower one may exist. Moves between sites and conformers are taken to be faster than the step. One calculator jumped between all these structures, which is the likely cause of any warning on its trajectory's energy.", "known_errors": ["Against 15 barriers of small molecules on Ru, Rh, Ir and NiAl, derived from measurements (three are those of functionals that match molecular beams, one of them RPBE), the mean absolute error was 0.41 eV (46% of the mean size) in rev-vdW-DF2, 0.50 (55%) in r²SCAN+rVV10, 0.35 (39%) in optB88-vdW and 0.16 (18%) in RPBE. On average rev-vdW-DF2 put the 7 from the gas 0.56 eV (77%) too low, the 5 splittings on the surface 0.29 eV (31%) too low and the 3 recombinations 0.28 eV (22%) too high. In rev-vdW-DF2, 29 differences between them of over 0.2 eV (0.87 on average) were 58% off, and 86% had the right sign. So rev-vdW-DF2 missed our pass mark (0.2 eV and 25%, with differences under 50% off and 85% right in sign). RPBE met it. Trends between faces are barely tested. No measured case had a halogen, a precursor or a large ligand, or was on Mo or a silicide.", "In all 26 whole reactions that were checked against tabulated enthalpies (of metal halides, carbonyls and RuO₄), all four methods put the way from the gaseous precursor to the film too far uphill, by a mean 1.6 to 1.9 eV a molecule (47% to 57% of the mean size). Their spread doesn't show this error, and how it's shared among the steps is unknown.", "A random 162 steps were searched again on PET-MAD alone, about three times as hard and from another seed. In rev-vdW-DF2 its top was over 0.1 eV lower (about 14% of a typical barrier) in 24, and that much higher in 11. Only 10 of the lower ones were converged saddles that lead to the products, and those were at most 0.5 eV lower.", "As a test of the program alone, VASP made r²SCAN+rVV10 single points on the same structures for 1099 steps of smaller fragments without spin. Its barriers differed from our DFT code's by a mean 0.004 eV (0.6% of their mean size), and by at most 0.03."], "outcome": "The top is a saddle that was converged on DFT's forces, with a negative curvature along its mode. DFT relaxations from its two sides gave the structures before and after it. Those could stop at 0.05 eV/Å, so either may be a shelf and no true minimum.", "top_above_the_reactants_eV": {"rev-vdW-DF2": 0.25, "r²SCAN+rVV10": 0.27, "optB88-vdW": 0.25, "RPBE": 0.18, "range": "0.09 eV, 38% of their mean size (0.02 eV without RPBE)"}, "reaction_energy_eV": {"rev-vdW-DF2": -0.2, "r²SCAN+rVV10": -0.26, "optB88-vdW": -0.18, "RPBE": -0.36, "range": "0.18 eV, 72% of their mean size (0.08 eV without RPBE)", "signs": "agree"}, "rates": {"about": "By transition-state theory, at kT/h over the highest in free energy of the top and the two sides, with no tunnelling, diffusion or count of equivalent paths. Where two fragments meet, a constant is per site, and is to be multiplied by both coverages. The adsorbate's atoms vibrate harmonically on a rigid slab, with imaginary modes and those under 50 cm⁻¹ raised to that, which understates the entropy of what is loosely bound.", "°C": [200, 300, 400], "forward": {"rev-vdW-DF2_zero_point_change_to_the_top_eV": -0.05, "rev-vdW-DF2_prefactor_over_the_top_at_300_°C_per_s": "1.3e+13", "log10_rate_constant_per_s": {"rev-vdW-DF2": [10.9, 11.3, 11.7], "r²SCAN+rVV10": [10.7, 11.2, 11.5], "optB88-vdW": [10.9, 11.3, 11.7], "RPBE": [11.7, 12.0, 12.2], "range": [1.0, 0.8, 0.7], "range_without_RPBE": [0.2, 0.1, 0.2]}}, "backward": {"rev-vdW-DF2_zero_point_change_to_the_top_eV": -0.04, "rev-vdW-DF2_prefactor_over_the_top_at_300_°C_per_s": "6.2e+12", "log10_rate_constant_per_s": {"rev-vdW-DF2": [8.4, 9.2, 9.8], "r²SCAN+rVV10": [7.6, 8.5, 9.2], "optB88-vdW": [8.6, 9.4, 9.9], "RPBE": [7.5, 8.5, 9.1], "range": [1.1, 0.9, 0.8], "range_without_RPBE": [1.0, 0.9, 0.7]}}}, "in_rev-vdW-DF2": {"apart": {"Sc(CH3)Cp2*": "Sc to 3 Al and 1 Sc; C to 1 Al and 1 Sc; H to 1 Sc; C to 1 Sc (×5)", "ScCp2*": "Sc to 3 Al and 1 Sc; C to 1 Sc (×5)", "CH3*": "C to 1 Al and 1 Sc; H to 1 Sc"}, "along_the_path": {"before": {"eV_against_the_top_on_the_structures_mesh": -0.25, "parting_Sc1–C2_Å": 2.64, "bonded": "Sc to 3 Al and 1 Sc; C to 1 Al and 1 Sc; H to 1 Sc; C to 1 Sc (×5)"}, "top": {"eV_against_the_top_on_the_structures_mesh": 0.0, "parting_Sc1–C2_Å": 3.09, "bonded": "Sc to 3 Al and 1 Sc; C to 1 Sc (×6)"}, "after": {"eV_against_the_top_on_the_structures_mesh": -0.4, "parting_Sc1–C2_Å": 4.2, "bonded": "Sc to 3 Al and 2 Sc; C to 1 Al and 1 Sc; H to 1 Sc; C to 1 Sc (×5)"}}, "at_the_top": {"bonds_to_the_slab_Å": {"Sc1–Al(s)": [2.81, 2.84, 2.91], "Sc1–Sc(s)": [3.68], "C2–Sc(s)": [2.39], "C16–Sc(s)": [2.55], "C18–Sc(s)": [2.54], "C20–Sc(s)": [2.54], "C22–Sc(s)": [2.53], "C24–Sc(s)": [2.56]}, "own_bonds_Å": {"Sc1–H5": 2.23, "Sc1–C6": 2.5, "Sc1–C8": 2.48, "C6–C8": 1.42, "Sc1–C10": 2.44, "C8–C10": 1.42, "Sc1–C12": 2.45, "C10–C12": 1.42, "Sc1–C14": 2.49, "C6–C14": 1.42, "C12–C14": 1.42, "Sc1–C16": 2.73, "Sc1–H17": 2.29, "C16–C18": 1.42, "C18–C20": 1.42, "C20–C22": 1.42, "C16–C24": 1.43, "C22–C24": 1.42}, "bader_charge_e": -0.56, "bader_charges_e": {"Sc1": 1.43, "C2": -0.56, "C6": -0.17, "C8": -0.15, "C10": -0.16, "C12": -0.16, "C14": -0.15, "C16": -0.23, "C18": -0.14, "C20": -0.16, "C22": -0.15, "C24": -0.17}, "work_function_eV": {"clean": 4.43, "with_it": 3.91}, "d_band_centre_of_the_bonded_atoms_when_clean_eV": 1.96, "largest_move_of_a_slab_atom_Å": 0.7, "wavenumbers_cm-1": "153i 39 60 66 74 85 98 105 126 148 171 204 216 247 254 283 292 308 352 527 558 581 587 599 601 727 731 769 774 779 800 808 817 824 827 847 863 871 897 979 989 1001 1013 1034 1048 1050 1064 1107 1115 1196 1235 1241 1294 1340 1346 1348 1354 1388 1404 1411 1414 1418 2686 2783 2935 2992 3005 3105 3117 3123 3128 3130 3133 3140 3141", "structure_Å": "Sc1 0.00 0.00 2.08; C2 -2.47 1.86 1.87; H3 -2.52 2.87 2.31; H4 -3.42 1.36 2.18; H5 -1.70 1.37 2.54; C6 0.23 -2.33 2.95; H7 0.49 -3.24 2.38; C8 -1.09 -1.90 3.25; H9 -2.01 -2.33 2.86; C10 -0.99 -0.82 4.16; H11 -1.83 -0.28 4.60; C12 0.39 -0.59 4.43; H13 0.79 0.16 5.11; C14 1.14 -1.53 3.68; H15 2.22 -1.63 3.67; C16 1.18 2.33 2.89; H17 0.23 1.94 3.28; C18 1.41 3.72 2.69; H19 0.65 4.50 2.74; C20 2.80 3.91 2.56; H21 3.31 4.88 2.50; C22 3.44 2.65 2.64; H23 4.51 2.46 2.64; C24 2.44 1.66 2.87; H25 2.64 0.61 3.06; Sc(s) 2.08 2.60 0.51; Al(s) 1.65 -0.27 -0.17; Al(s) -1.23 -1.22 -0.16; Al(s) -0.58 1.66 -0.24; Sc(s) -3.31 0.75 -0.07"}}, "notes": ["Whatever has over nine atoms other than H is in a wider cell than the rest. Each energy is taken against its own cell's clean slab."], "doubts": ["Some of these results are doubtful; see the notes after them."], "notes_on_the_results": {"doubts": ["Sc(CH3)Cp2* has a ring that lies on the slab, and holds its Sc by only one carbon, so it's well on the way to splitting."]}, "run_times": ["a search for a fragment's poses with the learned potential PET-MAD (137 atoms): 1,479 s on 16 vCPUs (AMD EPYC).", "a search for a step's saddles with the learned potential PET-MAD, 2 runs (137 atoms): 2,051 to 2,078 s each on 16 vCPUs (AMD EPYC).", "rev-vdW-DF2 search for a saddle and its ends in our DFT code, with the learned potential PET-MAD choosing the steps, 3 runs (137 atoms): 462 to 3,819 s each on 16 vCPUs (AMD EPYC, Intel Xeon).", "rev-vdW-DF2 relaxation of a slab in our DFT code (112 atoms): 53 s on 16 vCPUs (AMD EPYC).", "rev-vdW-DF2 single point on a slab in our DFT code, with a search for lower electronic states, 3 runs (112 to 137 atoms): 47 to 405 s each on 16 vCPUs (AMD EPYC, Intel Xeon).", "r²SCAN+rVV10 single point on a slab in our DFT code, with a search for lower electronic states, 2 runs (112 to 137 atoms): 153 to 186 s each on 16 vCPUs (AMD EPYC).", "optB88-vdW single point on a slab in our DFT code, with a search for lower electronic states, 2 runs (112 to 137 atoms): 37 to 54 s each on 16 vCPUs (AMD EPYC).", "RPBE single point on a slab in our DFT code, with a search for lower electronic states, 2 runs (112 to 137 atoms): 37 to 58 s each on 16 vCPUs (AMD EPYC).", "searches for saddles and their ends with a learned potential, and not DFT (137 atoms): 22 s on one shared H100.", "rev-vdW-DF2 force constants of an adsorbate by finite differences in our DFT code, 5 runs (137 atoms): 870 to 2,554 s each on 16 vCPUs (AMD EPYC, Intel Xeon)."]}